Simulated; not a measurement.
{"formula": "ScMg4Zr2", "space_group": "I4/mmm", "property": "Bader charges", "method": {"name": "r²SCAN, with Bader's analysis of an all-electron density by linearised augmented plane waves (LAPW), on the structure that was relaxed by PAW", "program": "The DFT code, after a first analysis in the DFT code", "known_error": "LAPW is used since a first analysis by PAW showed a very flat density between the atoms. There a small change of the density can create, remove or multiply the electrons outside the atoms, and the DFT code warns that even a small error or strain can change an atom's charge by over 1 e. We give no figure for LAPW's own error, and these values are for one functional, one volume and one k-mesh, and for its default basis. A larger basis can still change or remove a faint maximum."}, "notes": ["Sites are numbered by element in the order of the structure's list, and are given only where an element's atoms differ by 0.05 e or more.", "A Bader charge is not an oxidation state: in a salt it's usually smaller, and in an alloy it also counts how the atoms share the space.", "Our own script averages the atoms' charges, and gives any maximum of the density on a bond between two like atoms of a non-metal or metalloid to those atoms.", "Electrons between the atoms, as in an electride, count as an atom's unless the density has a maximum there.", "The remaining notes are on the crystal's structure and ground state.", "r²SCAN can give a metal moments that are too large, or that the real one lacks, and can choose the wrong order."], "structure": {"cell": {"a": 3.185, "c": 31.51}, "sites": [["Sc", "2a", 0, 0, 0], ["Mg", "4e", 0, 0, 0.1404], ["Mg", "4e", 0, 0, 0.4285], ["Zr", "4e", 0, 0, 0.2853]], "relaxed_in": "r²SCAN", "starting_structure": "a calculated one from the Alexandria database"}, "values": {"mean_charges_e": {"Sc": 0.79, "Mg": 0.03, "Zr": -0.4}, "charges_of_unlike_sites_e": {"Mg1": 0.55, "Mg2": -0.49}, "mean_basin_volumes_Å3": {"Sc": 18.5, "Mg": 20.7, "Zr": 28.9}, "electrons_outside_the_atoms_per_formula_unit": 0.12}, "ground_state": {"method": "r²SCAN", "program": "dft", "energy_above_hull_meV_per_atom": 15, "magnetic_order": "ferromagnetic", "kind_of_order_is_decided_in_this_method": false}, "notes_on_the_results": {"notes": ["The density has maxima away from the nuclei, whose 0.12 electrons per formula unit belong to no atom.", "Those maxima are faint: on the way to a nearby nucleus the density falls by at most 0.17%. The charges of a formula unit's atoms add up to the electrons outside the atoms, and so depend on them too.", "No other run in this record confirms LAPW's figures.", "The LAPW run was spin-polarised, and its cell of 14 atoms ended with an absolute magnetisation of 1.29 μB, for the first analysis's 1.26. Its warning lost_moment compares with the moments that it began with.", "The remaining notes are on the crystal's structure and ground state.", "The crystal's relaxation began in space group C2/m with 7 atoms in the primitive cell, and ended within 0.03 Å of the higher symmetry of space group I4/mmm."]}, "run_times": {"this_property": ["r²SCAN single point with Bader charges (14 atoms, 324 k-points, spin-polarised): 3.0 min on 16 vCPUs (Intel Xeon).", "r²SCAN all-electron LAPW single point with Bader charges (14 atoms, 324 k-points, spin-polarised): 15 min on 4 vCPUs (Intel Xeon).", "Together these used 1.8 vCPU-hours."]}}